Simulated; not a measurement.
{"material": "amorphous SiO₂/largely crystalline HfO₂ with an oxide layer of 50% Tb and 50% W", "family": "dipole layers between amorphous silica and largely crystalline hafnia", "design": {"dopant": "W", "codopant": "Tb", "share": 50}, "added_cations_1e14_per_cm2": {"Tb": 3.63, "W": 3.63}, "method": "Learned potentials made this structure. NEP89 quenched the two films, and PET-MAD relaxed them, and then, with every mass set to 25 u, melted the middle of the stack at 5000 K, held it at 3200 K for 4.5 ps, cooled it to 1400 K in 9 ps and then to 100 K, and relaxed it. r²SCAN in our DFT code at 500 eV (PAW, Γ point, dipole correction) then relaxed it for up to 12 steps, towards 0.12 eV/Å. Atoms tagged 0 stayed where the potentials put them, and those tagged 2 moved as one body. The undoped stacks' and crystalline oxides' values were calculated beforehand in our DFT code, with the same PAW files. A threshold shift is the vacuum step of a blank, which is the same stack with a layer of HfO₂, less this stack's. The learned potential is poor for open 4f shells, so it melted Y in place of Tb, and only the DFT relaxation tells the two apart. There Tb is trivalent, with its 4f electrons held in the core, so their levels are left out of the gap.", "check_against_measurements": "This method missed its check: for six elements, differences between mean shifts were 0.32 V off, where 0.25 was allowed and predicting no change gives 0.44. That supports a large change's direction, and not its size. The other quantities are unchecked. No measured shift was compared for Tb. No measured shift was compared for W.", "limits": "There is no silicon channel, gate metal or fixed charge, and the layer was put at the interface by hand. The potentials have no explicit long-range electrostatics. PET-MAD's energies favour large dipoles more than r²SCAN's do, so it probably exaggerates differences between layers. The slab's free faces can set its gap. The melt's height is fixed by an assumed volume for each oxide, which the added thickness mostly repeats.", "note": "This is one small glass. Its step scatters from glass to glass by 0.6 to 1.2 V, depending on the layer, so only the mean of many is a prediction. A state's shares are as our DFT code divides it among the atoms, and another division would give other shares.", "caution": "Some of these results are doubtful; see the notes after them.", "zero_of_the_shifts": "The blank only adds HfO₂ to HfO₂, which should shift nothing, yet its vacuum step lies 0.26 ± 0.05 V from that of the stack with no layer, for an unknown cause. So the zero of these shifts is unsure by about that much, and those from the blank were mostly more negative than the measured ones. This layer's mean shift is negative from the blank and positive from the stack with no layer, so the calculation doesn't show which way it moves a threshold.", "threshold_shift_of_all_cells_V": {"mean": -0.208, "standard_error": 0.063, "cells": 125, "mean_from_the_stack_with_no_layer": 0.048}, "r2SCAN": {"vacuum_step_hafnia_less_silica_eV": -1.434, "slab_gap_eV": 3.687, "highest_filled_state_shares": {"Si": 0.02, "O": 0.95, "Hf": 0.02, "Tb": 0.01, "W": 0.0}, "lowest_empty_state_shares": {"Si": 0.02, "O": 0.41, "Hf": 0.04, "Tb": 0.01, "W": 0.53}, "threshold_shift_V": -0.648, "largest_force_left_eV_per_angstrom": 0.095, "dopants": {"Tb": {"effective_coordination_number": 5.19, "oxygen_bond_angstrom": 2.246, "share_of_its_oxygens_on_Si": 0.25, "share_of_its_oxygens_on_Hf": 0.65}, "W": {"effective_coordination_number": 4.62, "oxygen_bond_angstrom": 1.839, "share_of_its_oxygens_on_Si": 0.26, "share_of_its_oxygens_on_Hf": 0.42}}, "Si_O_Si_bridges": 44, "oxygens_on_one_Si": 8, "O_O_bonds": 0}, "structure_from_the_learned_potentials": {"cell_angstrom": [10.5, 10.5, 30.0], "elements": "Si Si Si O O Si O Si O O O O O Si O Si O Si O O O Si O O Si O O O O O Si Si Si O Si Si O Si O O O O Si O Si O O O O O Si Si O O O Si Si O O O Si O O Si O O O O O O O O Hf O O O Hf O O O O O O O O O O O Hf Hf O O O O Hf O Hf Hf Hf Hf Hf O O O O Hf O Hf O Hf Hf O O O O Hf O O Hf O Hf Hf Hf O O Hf Hf O Hf Hf O O O O Hf O O O O O O O O O O O Tb O O Tb O O O O O O O O Tb O Tb O W W O O O O W W", "tags": "10000010011110101010001000001111110011000001101000111111111011110110100012221221221222211111122111212121121212221121112221122111221221211122122111111111111111111111111111", "positions_angstrom": [[4.304, 6.437, 11.902], [4.351, 6.326, 8.828], [2.448, 8.462, 7.979], [2.838, 4.144, 6.139], [7.627, 9.33, 5.281], [5.653, 1.527, 7.728], [5.175, 0.733, 9.033], [7.677, 0.293, 5.976], [6.146, 0.677, 6.409], [1.959, 2.44, 16.229], [0.174, 8.2, 12.844], [3.891, 6.367, 10.352], [3.765, 7.786, 12.599], [7.079, 5.138, 6.081], [8.285, 9.241, 12.48], [1.261, 4.443, 6.389], [1.981, 3.73, 10.278], [0.442, 7.311, 6.33], [4.054, 9.626, 10.827], [1.574, 8.473, 6.595], [0.241, 3.421, 5.588], [9.214, 2.897, 5.904], [7.296, 4.37, 12.171], [8.537, 1.519, 5.245], [8.112, 7.9, 5.911], [5.745, 7.101, 8.67], [7.882, 7.853, 7.532], [10.353, 6.924, 7.78], [9.878, 3.679, 10.144], [0.645, 1.725, 11.372], [0.198, 7.352, 9.353], [9.281, 8.127, 11.954], [7.38, 5.891, 11.607], [0.604, 5.972, 10.082], [7.291, 6.694, 8.521], [4.309, 4.074, 6.817], [6.438, 0.171, 15.126], [5.449, 0.911, 14.044], [3.362, 9.729, 8.327], [4.557, 2.524, 7.13], [8.149, 4.062, 5.52], [8.451, 0.153, 7.393], [8.473, 1.536, 8.262], [9.639, 8.087, 10.355], [3.816, 0.107, 9.588], [7.405, 5.312, 7.673], [1.428, 8.387, 9.244], [3.285, 7.091, 7.893], [7.002, 2.208, 8.331], [9.685, 7.836, 5.477], [3.77, 9.385, 12.388], [7.597, 3.003, 13.025], [7.714, 6.194, 10.028], [3.712, 3.841, 14.669], [8.748, 2.264, 12.168], [9.692, 2.223, 10.865], [2.126, 2.312, 11.047], [9.065, 1.243, 9.737], [3.004, 2.629, 12.361], [4.376, 4.826, 8.252], [2.836, 3.97, 13.313], [8.539, 6.701, 12.414], [3.587, 5.205, 12.587], [0.711, 4.44, 9.592], [0.984, 4.418, 8.008], [2.818, 1.272, 10.037], [5.101, 10.046, 13.124], [9.368, 2.627, 7.502], [6.305, 2.022, 13.185], [7.318, 6.586, 5.347], [1.026, 5.926, 5.751], [5.529, 4.662, 5.892], [1.281, 6.494, 17.158], [3.856, 6.455, 22.933], [6.343, 1.208, 24.692], [3.856, 9.954, 22.934], [6.688, 2.959, 20.704], [6.386, 6.455, 22.735], [1.139, 6.451, 22.756], [5.437, 3.03, 19.201], [6.342, 4.706, 24.689], [3.544, 1.201, 24.753], [7.81, 1.272, 20.437], [8.783, 8.202, 24.755], [1.098, 4.701, 24.712], [6.343, 8.211, 24.685], [9.113, 2.948, 22.941], [5.254, 8.283, 21.021], [6.71, 10.002, 20.657], [1.23, 9.8, 20.6], [5.314, 4.719, 21.112], [10.351, 4.959, 20.885], [2.946, 9.017, 15.116], [6.385, 9.962, 22.731], [2.395, 6.452, 24.336], [0.238, 1.064, 20.991], [1.385, 6.325, 20.586], [9.246, 4.955, 18.897], [10.23, 1.2, 23.235], [6.592, 9.896, 17.129], [7.636, 9.953, 24.32], [7.908, 9.669, 18.774], [1.14, 9.953, 22.755], [7.69, 8.689, 16.13], [2.855, 2.688, 19.463], [2.395, 2.95, 24.335], [4.342, 1.222, 17.233], [10.228, 4.699, 23.238], [0.0, 6.748, 18.845], [7.636, 6.452, 24.322], [2.395, 9.952, 24.336], [9.112, 9.95, 22.939], [2.488, 8.015, 20.528], [10.468, 5.006, 16.853], [6.388, 2.951, 22.733], [4.243, 1.313, 19.226], [2.924, 10.315, 19.657], [2.944, 6.222, 15.895], [7.636, 2.949, 24.322], [3.543, 8.202, 24.752], [4.974, 4.704, 23.216], [3.913, 4.565, 19.431], [6.512, 6.452, 20.536], [1.14, 2.946, 22.753], [3.858, 2.953, 22.937], [9.137, 8.202, 19.48], [4.033, 8.417, 19.258], [7.844, 4.183, 17.436], [4.973, 8.206, 23.214], [4.976, 1.204, 23.215], [2.611, 4.814, 21.02], [1.099, 8.203, 24.713], [8.782, 4.699, 24.753], [5.444, 10.026, 19.072], [10.229, 8.202, 23.238], [7.761, 4.584, 20.324], [2.718, 8.001, 17.685], [8.239, 3.302, 14.539], [1.1, 1.204, 24.712], [8.786, 1.198, 24.754], [9.336, 1.992, 16.466], [9.113, 6.452, 22.943], [3.542, 4.704, 24.75], [4.906, 6.459, 19.24], [0.721, 7.833, 15.547], [3.949, 3.977, 17.346], [1.077, 3.078, 20.545], [7.765, 8.247, 20.96], [0.234, 10.404, 14.688], [9.3, 1.067, 18.695], [4.078, 1.355, 14.681], [0.024, 9.72, 18.996], [5.261, 1.171, 21.1], [5.94, 6.548, 12.013], [5.915, 2.908, 15.834], [2.319, 9.868, 12.9], [5.066, 8.487, 17.261], [10.466, 8.153, 21.105], [6.988, 8.68, 14.118], [2.212, 5.582, 18.731], [0.174, 3.408, 15.378], [9.98, 3.095, 19.014], [3.724, 2.675, 16.134], [3.871, 7.763, 15.986], [1.292, 4.137, 13.701], [7.221, 1.383, 17.569], [5.251, 7.45, 14.895], [7.915, 6.64, 18.984], [1.115, 9.038, 14.216], [7.593, 2.782, 16.397]]}, "structure_after_r2SCAN": {"cell_angstrom": [10.5, 10.5, 30.0], "elements": "Si Si Si O O Si O Si O O O O O Si O Si O Si O O O Si O O Si O O O O O Si Si Si O Si Si O Si O O O O Si O Si O O O O O Si Si O O O Si Si O O O Si O O Si O O O O O O O O Hf O O O Hf O O O O O O O O O O O Hf Hf O O O O Hf O Hf Hf Hf Hf Hf O O O O Hf O Hf O Hf Hf O O O O Hf O O Hf O Hf Hf Hf O O Hf Hf O Hf Hf O O O O Hf O O O O O O O O O O O Tb O O Tb O O O O O O O O Tb O Tb O W W O O O O W W", "tags": "10000010011110101010001000001111110011000001101000111111111011110110100012221221221222211111122111212121121212221121112221122111221221211122122111111111111111111111111111", "positions_angstrom": [[4.382, 6.45, 11.872], [4.351, 6.326, 8.828], [2.448, 8.462, 7.979], [2.838, 4.144, 6.139], [7.627, 9.33, 5.281], [5.653, 1.527, 7.728], [5.222, 0.697, 9.019], [7.677, 0.293, 5.976], [6.146, 0.677, 6.409], [2.111, 2.484, 16.187], [0.297, 8.2, 12.782], [3.893, 6.414, 10.345], [3.874, 7.793, 12.603], [7.079, 5.138, 6.081], [8.434, 9.314, 12.455], [1.261, 4.443, 6.389], [2.031, 3.725, 10.252], [0.442, 7.311, 6.33], [4.16, 9.602, 10.799], [1.574, 8.473, 6.595], [0.241, 3.421, 5.588], [9.214, 2.897, 5.904], [7.417, 4.385, 12.132], [8.537, 1.519, 5.245], [8.112, 7.9, 5.911], [5.745, 7.101, 8.67], [7.882, 7.853, 7.532], [10.353, 6.924, 7.78], [9.928, 3.666, 10.144], [0.718, 1.705, 11.332], [0.22, 7.341, 9.343], [9.375, 8.161, 11.93], [7.466, 5.909, 11.582], [0.632, 5.969, 10.083], [7.291, 6.694, 8.521], [4.309, 4.074, 6.817], [6.579, 0.207, 15.069], [5.572, 0.928, 13.994], [3.362, 9.729, 8.327], [4.557, 2.524, 7.13], [8.149, 4.062, 5.52], [8.451, 0.153, 7.393], [8.473, 1.536, 8.262], [9.664, 8.091, 10.328], [3.864, 0.083, 9.577], [7.405, 5.312, 7.673], [1.443, 8.382, 9.246], [3.285, 7.091, 7.893], [7.002, 2.208, 8.331], [9.685, 7.836, 5.477], [3.904, 9.389, 12.366], [7.702, 3.018, 12.983], [7.779, 6.208, 10.006], [3.855, 3.841, 14.59], [8.837, 2.24, 12.153], [9.759, 2.199, 10.84], [2.193, 2.306, 11.015], [9.094, 1.235, 9.722], [3.108, 2.616, 12.303], [4.376, 4.826, 8.252], [2.958, 3.959, 13.25], [8.589, 6.759, 12.408], [3.702, 5.193, 12.532], [0.748, 4.439, 9.593], [0.984, 4.418, 8.008], [2.881, 1.257, 10.015], [5.238, 10.051, 13.083], [9.368, 2.627, 7.502], [6.403, 2.046, 13.127], [7.318, 6.586, 5.347], [1.026, 5.926, 5.751], [5.529, 4.662, 5.892], [1.467, 6.528, 17.072], [4.098, 6.536, 22.827], [6.585, 1.29, 24.586], [4.098, 10.036, 22.828], [6.91, 3.035, 20.598], [6.628, 6.537, 22.629], [1.38, 6.532, 22.65], [5.66, 3.1, 19.096], [6.584, 4.788, 24.583], [3.786, 1.282, 24.647], [8.029, 1.349, 20.338], [9.025, 8.284, 24.649], [1.34, 4.783, 24.606], [6.585, 8.293, 24.579], [9.354, 3.029, 22.834], [5.473, 8.358, 20.911], [6.94, 10.075, 20.557], [1.452, 9.868, 20.488], [5.545, 4.795, 21.006], [10.565, 5.047, 20.779], [3.13, 9.013, 15.004], [6.627, 10.043, 22.625], [2.637, 6.533, 24.23], [0.455, 1.129, 20.872], [1.605, 6.397, 20.486], [9.45, 5.028, 18.781], [10.472, 1.281, 23.129], [6.778, 9.961, 17.057], [7.878, 10.034, 24.214], [8.117, 9.736, 18.694], [1.382, 10.034, 22.648], [7.893, 8.754, 16.078], [3.099, 2.754, 19.397], [2.636, 3.032, 24.229], [4.516, 1.259, 17.151], [10.469, 4.781, 23.132], [0.21, 6.821, 18.743], [7.878, 6.534, 24.216], [2.637, 10.034, 24.23], [9.354, 10.032, 22.832], [2.698, 8.085, 20.403], [10.636, 5.064, 16.772], [6.629, 3.032, 22.626], [4.473, 1.381, 19.142], [3.147, 10.382, 19.551], [3.11, 6.236, 15.806], [7.877, 3.03, 24.215], [3.785, 8.283, 24.646], [5.216, 4.786, 23.11], [4.13, 4.634, 19.332], [6.729, 6.523, 20.427], [1.382, 3.028, 22.647], [4.1, 3.035, 22.83], [9.354, 8.273, 19.39], [4.25, 8.493, 19.155], [8.009, 4.245, 17.353], [5.215, 8.287, 23.108], [5.217, 1.286, 23.109], [2.849, 4.903, 20.929], [1.341, 8.285, 24.606], [9.024, 4.78, 24.647], [5.664, 10.09, 18.977], [10.47, 8.284, 23.132], [7.978, 4.655, 20.218], [2.918, 8.018, 17.592], [8.351, 3.336, 14.476], [1.341, 1.285, 24.606], [9.027, 1.28, 24.648], [9.453, 2.0, 16.372], [9.355, 6.533, 22.837], [3.784, 4.785, 24.644], [5.129, 6.532, 19.128], [0.899, 7.874, 15.476], [4.14, 4.027, 17.252], [1.289, 3.155, 20.426], [7.988, 8.318, 20.872], [0.39, 10.429, 14.608], [9.514, 1.123, 18.593], [4.196, 1.363, 14.622], [0.251, 9.768, 18.888], [5.494, 1.246, 20.999], [6.012, 6.54, 11.953], [6.056, 2.93, 15.758], [2.448, 9.907, 12.833], [5.238, 8.579, 17.15], [10.69, 8.229, 21.005], [7.141, 8.696, 14.083], [2.396, 5.601, 18.635], [0.314, 3.432, 15.318], [10.178, 3.179, 18.903], [3.883, 2.703, 16.074], [4.045, 7.772, 15.906], [1.416, 4.15, 13.618], [7.366, 1.452, 17.536], [5.433, 7.409, 14.846], [8.124, 6.717, 18.889], [1.259, 9.06, 14.128], [7.725, 2.826, 16.338]]}, "notes_on_the_results": {"known_limit": "Where our DFT code holds a lanthanide's 4f shell in the core, it uses pslibrary's PAW files with an added f projector. That projector was set by agreement with VASP, so a repeat in VASP isn't wholly independent. "}, "run_times": ["melt and quench of 2 cells with the learned potential PET-MAD, 64 runs (170 atoms): 2,822 to 5,839 s each on 4 vCPUs (AMD EPYC, Intel Xeon).", "r²SCAN relaxation in our DFT code, 128 runs (170 atoms): 163 to 1,241 s each on 16 vCPUs (AMD EPYC, Intel Xeon).", "HSE06 single point in our DFT code, 3 runs (170 atoms): 606 to 1,069 s each on 16 vCPUs (AMD EPYC, Intel Xeon)."]}